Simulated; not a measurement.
{"formula": "SrRhPdSnSb", "space_group": "P4/nmm", "property": "Mössbauer parameters", "of": {"nucleus": "121Sb"}, "method": {"name": "r²SCAN", "program": "dft", "known_error": "In our tests its isomer shifts missed 16 measured ones by 0.5 mm/s on average, and its quadrupole couplings missed 83 measured ones of various elements, three of them Sb's, by 10% in the median."}, "notes": ["The parameters are for atoms at rest. Velocities are for the γ ray of 37.13 keV. The coupling is eQVzz, for the ground level's tabulated quadrupole moment Q of −543 mb (Stone, IAEA, INDC(NDS)-0833, 2021).", "The hyperfine field rests on the calculated magnetic order, leaves out its orbital and dipolar parts, and isn't given as a value. At Sb in Pd₂MnSb it was 15% too large (Phys. Rev. C 13, OSTI 7362589).", "The isomer shift is against InSb, from the density at the nucleus by a straight line that is fitted to the measured shifts of 16 sites. In our tests that line put InSb itself at +0.47 mm/s, and not at zero. How well it ranks similar crystals hasn't been tested.", "Spin–orbit coupling is left out, which can move the gradients at and beside Sn and Sb. In our tests it moved some heavy elements' by next to nothing, and Bi's in Bi₂Se₃ by over half.", "The gradients are those of the magnetic state, whose order, uneven filling of the orbitals or slight distortion can give a site a gradient or an asymmetry that the structure's symmetry forbids.", "The remaining notes are on the crystal's structure and ground state.", "The magnetic orders were compared without spin–orbit coupling, which is strong on Rh, and can change which is lowest."], "caution": "Some of these results are doubtful; see the notes after them.", "structure": {"origin_choice": 2, "cell": {"a": 4.483, "c": 11.189}, "sites": [["Sr", "2c", 0.25, 0.25, 0.2449], ["Rh", "2a", 0.75, 0.25, 0], ["Pd", "2c", 0.25, 0.25, 0.6386], ["Sn", "2b", 0.75, 0.25, 0.5], ["Sb", "2c", 0.25, 0.25, 0.8767]], "relaxed_in": "r²SCAN", "starting_structure": "a calculated one from the Open Quantum Materials Database"}, "values": {"sites": {"Sb": {"isomer_shift_mm_per_s": 1.78, "quadrupole_coupling_mm_per_s": 0.84, "Vzz_1e21_V_per_m2": -1.91, "asymmetry": 0, "Vzz_axis": "along c (towards a neighbouring Pd)", "contact_hyperfine_field_T": null}}}, "ground_state": {"method": "r²SCAN", "program": "dft", "energy_above_hull_meV_per_atom": 8, "magnetic_order": "antiferromagnetic", "kind_of_order_is_decided_in_this_method": false}, "notes_on_the_results": {"notes": ["At Sb, a coarser mesh of k-points changes the quadrupole coupling by 0.06 mm/s.", "At Sb the calculation gives a contact hyperfine field of size 3.6 T.", "By Löwdin's projections, Sb's valence shell holds 1.47 s and 3.43 p electrons, of which the p orbital along the axis of Vzz holds 1.15 electrons, and the two across it 1.14 each on average. These counts move charge from anions to cations, so they compare only between sites with like neighbours, and to about 0.03 electron. In our tests an imbalance of under 0.2 electron followed the gradient poorly. In a few test crystals an s electron was worth about −19 mm/s of shift, and a p electron +1.", "The remaining notes are on the crystal's structure and ground state.", "The magnetic order is undecided, since the lowest states are too close to rank with confidence. DFT often gives a metal weak moments that the real one lacks, so this one's may not be real."]}, "run_times": {"this_property": ["r²SCAN single point with electric field gradients, 2 runs (20 atoms, spin-polarised): 46 s (256 k-points) and 61 s (392 k-points) on 16 vCPUs (AMD EPYC).", "r²SCAN single point (20 atoms, 256 k-points, spin-polarised): 54 s on 16 vCPUs (AMD EPYC).", "Together these used 43 vCPU-minutes."]}}